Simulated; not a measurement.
{"formula": "Hg3S2F2", "space_group": "I2_13", "property": "Pockels effect", "method": {"name": "r²SCAN perturbation theory for χ⁽²⁾, the Raman tensors, the Born charges and the vibrations at Γ, in a clamped cell at 0 K and at low optical frequency", "program": "The DFT code, with our own scripts for combining those by Veithen, Gonze and Ghosez's formula", "known_error": "The error of these figures isn't known, since our tests against measurement counted no such run."}, "notes": ["A direction in square brackets is a lattice vector's.", "The values leave out spin–orbit coupling.", "The remaining notes are on the crystal's structure and ground state.", "The gap in r²SCAN is typically 20 to 30% too narrow, by our tests."], "caution": "Some of these results are doubtful; see the notes after them.", "values": {"largest_r_pm_per_V": null, "largest_n3r_pm_per_V": null, "largest_n3r_over_the_permittivity_along_the_field_pm_per_V": null}, "structure": {"cell": {"a": 8.183}, "sites": [["Hg", "12b", 0.3278, 0, 0.25], ["S", "8a", 0.2887, 0.2887, 0.2887], ["F", "8a", 0.033, 0.033, 0.033]], "relaxed_in": "r²SCAN", "starting_structure": "a measured one from the Crystallography Open Database"}, "ground_state": {"method": "r²SCAN", "program": "dft", "energy_above_hull_meV_per_atom": 0, "magnetic_order": "none"}, "notes_on_the_results": {"notes": ["This run failed a check, so its figures are only in these notes, as calculated, and aren't given as values. The polar vibrations' springs are so weak, above all that of the one at 41 cm⁻¹, that an error of 0.06 eV/Å² in the force constants could change the result by more than a quarter. That vibration's kinetic energy is 80% Hg and 19% S.", "The electrons' response keeps r²SCAN's own gap, which is about 2.4 eV on its k-mesh, though a mesh can miss the band edges. The cell is clamped, as above its acoustic resonances, so the part that a piezoelectric strain adds is left out.", "r in pm/V, with its electrons' and its ions' parts in brackets, and x, y and z along a, b and c: r₄₁ = +1.13 (+0.09, +1.04), and symmetry gives the rest.", "The largest coefficient for any polarisation of the light and direction of the field is 1.30 pm/V, for light polarised along [111] and a field along [111]. The clamped permittivity along that field is 22.9.", "Of that coefficient, taken as positive, the electrons give +0.10 pm/V and the ions +1.20. The ions' largest parts come from the vibrations at 67 cm⁻¹ (+2.59 pm/V, with its kinetic energy 77% on Hg, 12% on F and 11% on S), 41 cm⁻¹ (−1.73 pm/V, with 80% on Hg and 19% on S) and 139 cm⁻¹ (−0.91 pm/V, with 97% on F). An assumed error of 0.06 eV/Å² in the force constants could change the largest r by about 0.51 pm/V.", "The electrons' refractive index n at low frequency is 2.292. A field E changes the refractive index n by −n³rE/2.", "The product n³r reaches 15.6 pm/V, for about the same light and field as r.", "The ratio of n³r to the clamped permittivity along the field reaches 0.68 pm/V, for about the same light and field as r."]}, "run_times": {"this_property": ["r²SCAN DFPT Raman tensors and χ⁽²⁾ with their ground state (14 atoms, 4×4×4 k-mesh, 6×6×6 k-mesh for the density and further k-points of its own for the field's response): 98 s on 16 vCPUs (AMD EPYC).", "r²SCAN DFPT Γ-point phonons, permittivity and Born charges with their ground state (14 atoms, 4×4×4 k-mesh, further k-points of its own for the field's response): 51 s on 16 vCPUs (AMD EPYC).", "Together these used 40 vCPU-minutes."]}}